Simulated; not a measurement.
{"formula": "Hf6Fe5Zn", "space_group": "Immm", "property": "electric field gradients and quadrupole couplings", "method": {"name": "r²SCAN", "program": "dft", "known_error": "In our tests on 74 crystals, none a known magnet or with a U, 83 quadrupole couplings lay typically 10% from the measured ones, but small ones can be far off, and in four salts with nearly degenerate d orbitals Fe's Mössbauer splittings were mostly 1.6 to 3 times too large."}, "notes": ["The gradients are for atoms at rest. Vzz is the tensor's principal value of largest size. A coupling is the size of eQVzz/h, for the isotope's tabulated quadrupole moment Q (Stone, IAEA, INDC(NDS)-0833, 2021). A site's number counts its element's sites in the structure's order.", "Spin–orbit coupling is left out, which can move the gradients at and beside Hf. In our tests it moved some heavy elements' by next to nothing, and Bi's in Bi₂Se₃ by over half.", "The gradients are those of the magnetic state, whose order, uneven filling of the orbitals or slight distortion can give a site a gradient or an asymmetry that the structure's symmetry forbids. Where it makes a site's atoms differ, the largest is given. An NQR line leaves out the hyperfine field of that order, which would split it.", "The remaining notes are on the crystal's structure and ground state.", "r²SCAN puts the magnetic metals Cr, Fe and Co too low in energy beside many of their compounds, so one that has been made can seem unstable, most of all where that element is among its competing phases.", "r²SCAN can give a metal moments that are too large, or that the real one lacks, and can choose the wrong order."], "caution": "Some of these results are doubtful; see the notes after them.", "values": {"sites": {"Hf1": {"Vzz_1e21_V_per_m2": -6.9, "asymmetry": 0.65, "isotope": "177Hf", "quadrupole_coupling_size_MHz": 562, "highest_NQR_line_MHz": 115}, "Hf2": {"Vzz_1e21_V_per_m2": 6.04, "asymmetry": 0.62, "isotope": "177Hf", "quadrupole_coupling_size_MHz": 492, "highest_NQR_line_MHz": 101}, "Fe1": {"Vzz_1e21_V_per_m2": 0.59, "asymmetry": 0.92}, "Fe2": {"Vzz_1e21_V_per_m2": 0.26, "asymmetry": 0.6}, "Fe3": {"Vzz_1e21_V_per_m2": 0.29, "asymmetry": 0.66}, "Zn": {"Vzz_1e21_V_per_m2": -0.66, "asymmetry": 0.43, "Vzz_axis": "along b", "isotope": "67Zn", "quadrupole_coupling_size_MHz": 1.93, "highest_NQR_line_MHz": 0.561}}}, "structure": {"cell": {"a": 4.501, "b": 6.288, "c": 13.494}, "sites": [["Hf", "4g", 0, 0.2414, 0], ["Hf", "8l", 0, 0.2538, 0.3302], ["Fe", "2b", 0, 0.5, 0.5], ["Fe", "4i", 0, 0, 0.1676], ["Fe", "4j", 0.5, 0, 0.336], ["Zn", "2c", 0.5, 0.5, 0]], "relaxed_in": "r²SCAN", "starting_structure": "a calculated one from the Alexandria database"}, "ground_state": {"method": "r²SCAN", "program": "dft", "energy_above_hull_meV_per_atom": 82, "magnetic_order": "antiferromagnetic"}, "notes_on_the_results": {"notes": ["At Zn, a coarser mesh of k-points changes the gradient by 5%.", "At Hf1, Hf2, Fe1, Fe2 and Fe3, a coarser mesh of k-points may change the gradient by up to a quarter, or by 0.04 × 10²¹ V/m² where it is small.", "Where the asymmetry is near 1, Vzz's sign and axis say little."]}, "run_times": {"this_property": ["r²SCAN single point with electric field gradients, 2 runs (24 atoms, spin-polarised): 3.1 min (252 k-points) and 9.7 min (480 k-points) on 16 vCPUs."]}}